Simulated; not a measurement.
{"formula": "GaCrSe3", "space_group": "Pnma", "property": "orbital make-up of the electronic states", "method": {"name": "r²SCAN, with Löwdin's projections of the states", "program": "our DFT code", "known_error": "In our tests on 61 crystals, our DFT code and VASP agreed within 0.05 eV on a centre and 1 point on a share nine times in ten, but another choice of orbitals often changes a share by 10 to 60% of itself, and typically moves a centre by 0.1 eV, or by 0.3 for an early metal's d and 0.7 for a metal's p."}, "notes": ["Our DFT code projects the states on free atoms' orbitals, made orthogonal by Löwdin's method, and our own script averages over energy, so counts and shares are approximate.", "A shell's centre is the mean energy of the middle 80% of its filled states, over all its element's atoms, and its marks are the means around their 10% and 90% points. Its count includes its share of the bonds, so a formally empty shell has one too.", "Energies are from the valence-band top, and states are counted down to −17 eV. A shell may have gaps between its marks, so its centre is a mean and needn't be a level. Weight in a distant band can pull a mark far out, and the centre too.", "The shares of the highest filled and the lowest empty state are means over any states that are degenerate with them. Those within 0.3 eV can differ, since a flatter band nearby can outweigh that state.", "The rest of the states lies in shells that aren't named, such as most elements' outer s, or in no orbital, as between the atoms. Most metals' empty p shells aren't projected on, so their neighbours' counts and shares take in part of that weight.", "These states are calculated without spin–orbit coupling, which would split Se 4p.", "The remaining notes are on the crystal's structure and ground state.", "r²SCAN can choose the wrong magnetic order, or give one to a crystal that really has none."], "caution": "The crystal's structure or ground state is in some doubt; see the notes after the results.", "values": {"filled_shells": {"Ga 4s": {"electrons_per_atom": 1.0, "centre_eV": -7.21, "lower_mark_eV": -13.4, "upper_mark_eV": -3.8}, "Ga 4p": {"electrons_per_atom": 1.7, "centre_eV": null, "lower_mark_eV": null, "upper_mark_eV": -1.7}, "Cr 3d": {"electrons_per_atom": 4.7, "centre_eV": -1.9, "lower_mark_eV": -4.2, "upper_mark_eV": -0.8}, "Se 4p": {"electrons_per_atom": 4.5, "centre_eV": -2.46, "lower_mark_eV": -5.0, "upper_mark_eV": -0.7}}, "shares_within_0.3_eV_of_the_valence_band_top_percent": {"Se 4p": 87, "Cr 3d": 9, "Ga 4p": 1, "the rest": 3}, "shares_within_0.3_eV_of_the_conduction_band_bottom_percent": {"Cr 3d": 54, "Se 4p": 29, "Ga 4s": 4, "Ga 4p": 3, "the rest": 10}, "shares_of_the_highest_filled_state_percent": {"Se 4p": 98, "the rest": 2}, "shares_of_the_lowest_empty_state_percent": {"Cr 3d": 54, "Se 4p": 24, "Ga 4s": 7, "Ga 4p": 4, "the rest": 11}}, "structure": {"cell": {"a": 10.268, "b": 3.762, "c": 12.494}, "sites": [["Ga", "4c", 0.2344, 0.25, 0.2066], ["Cr", "4c", 0.4032, 0.25, 0.89], ["Se", "4c", 0.2655, 0.25, 0.3955], ["Se", "4c", 0.4091, 0.25, 0.6817], ["Se", "4c", 0.4271, 0.25, 0.0952]], "relaxed_in": "r²SCAN", "starting_structure": "a measured one from the Crystallography Open Database"}, "ground_state": {"method": "r²SCAN", "program": "our DFT code", "energy_above_hull_meV_per_atom": 0, "magnetic_order": "antiferromagnetic"}, "notes_on_the_results": {"notes": ["Part of Ga 4p lies far down, among the s bands, which pull its lower mark down to −12.9 eV, and can pull its centre too, which comes out at −5.87 eV, so neither is given as a value.", "The remaining notes are on the crystal's structure and ground state.", "Without a U, the gap in r²SCAN of a compound with moments on an open d shell can be several times too narrow."]}, "run_times": {"this_property": ["Our DFT code, r²SCAN single point with density of states (20 atoms, 63 k-points, 450-point k-mesh for the density of states, spin-polarised): 2.4 min on 16 vCPUs (AMD EPYC)."]}}